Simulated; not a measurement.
{"material": "amorphous Ti₇₁Pb₂₀Nb₉ oxide", "nominal_atomic_percent": {"Nb": 3.16, "O": 64.85, "Pb": 7.03, "Ti": 24.96}, "how_its_cells_were_made": "The learned potential PET-MAD-S 1.6 cooled 6 melts of about 100 atoms (starting temperature 2900 to 3400 K) at 64 to 75 K/ps, with its pressure corrected to DFT's, to 45% of their starting temperature, and then to 300 K in a few ps. VASP, in r²SCAN+rVV10 without spin, then relaxed each glass's atoms and volume at 0 K. Springs kept the hot anions from pairing. So fast a quench leaves more disorder than a real glass has, and the composition may really crystallise or unmix.", "cell": "Number 4 of 6. One cell's values scatter about the glass's.", "atoms_in_the_cell": {"Nb": 2, "O": 62, "Pb": 7, "Ti": 25}, "structure": {"method": "A learned potential's quench, last relaxed in r²SCAN+rVV10 by our DFT code.", "cubic_cell_side_angstrom": 10.815, "positions_angstrom": {"Nb": [[8.08, 2.78, 4.77], [10.75, 9.76, 8.69]], "O": [[1.71, 3.76, 4.47], [5.47, 5.6, 2.65], [9.81, 9.3, 4.37], [1.64, 8.82, 8.9], [3.55, 1.18, 6.69], [2.36, 4.91, 9.53], [0.38, 9.61, 6.73], [3.99, 2.34, 4.48], [6.07, 7.91, 1.32], [3.99, 8.09, 3.27], [5.7, 10.16, 6.16], [8.4, 6.0, 7.84], [5.42, 1.61, 8.77], [8.33, 0.7, 3.97], [7.14, 0.65, 1.46], [1.43, 7.62, 4.31], [7.99, 4.51, 5.29], [2.58, 8.8, 0.78], [8.4, 2.7, 8.3], [0.24, 2.62, 9.55], [10.15, 0.44, 1.9], [4.36, 0.26, 1.89], [1.25, 2.69, 6.98], [10.19, 0.66, 7.81], [6.33, 8.45, 9.03], [3.39, 5.76, 4.58], [2.17, 6.24, 1.92], [4.13, 9.74, 8.19], [5.97, 5.3, 10.8], [0.15, 8.37, 2.3], [5.96, 6.52, 4.95], [7.19, 7.94, 6.84], [3.38, 10.76, 10.24], [4.18, 7.38, 9.91], [5.98, 5.31, 7.11], [8.3, 10.34, 6.29], [0.54, 0.46, 4.61], [10.78, 5.59, 3.5], [8.93, 9.44, 9.22], [2.91, 2.36, 9.11], [4.17, 7.51, 6.75], [10.52, 4.48, 8.0], [7.92, 7.07, 10.26], [8.08, 4.53, 1.6], [9.52, 2.1, 5.89], [0.42, 3.38, 1.52], [1.84, 1.41, 1.21], [6.61, 2.07, 5.9], [8.64, 7.03, 2.83], [2.03, 9.99, 2.95], [5.2, 2.9, 1.2], [9.14, 2.2, 0.49], [6.81, 2.78, 3.14], [6.87, 8.75, 3.77], [3.57, 4.2, 6.74], [1.15, 5.96, 6.38], [0.31, 0.0, 10.18], [9.32, 2.98, 3.25], [5.74, 0.41, 3.97], [10.23, 7.63, 8.31], [10.18, 5.54, 0.57], [9.4, 6.74, 5.61]], "Pb": [[1.2, 6.54, 10.59], [8.54, 4.61, 10.0], [4.78, 4.0, 9.04], [8.38, 8.64, 1.25], [7.51, 0.62, 8.37], [2.39, 9.33, 5.6], [2.61, 3.58, 2.25]], "Ti": [[9.96, 4.59, 2.11], [0.15, 1.71, 0.38], [9.99, 7.41, 3.83], [7.19, 10.2, 4.75], [2.22, 7.91, 2.52], [10.28, 6.2, 7.16], [2.78, 10.69, 1.28], [4.49, 5.86, 6.0], [10.04, 0.04, 5.85], [0.17, 10.16, 3.15], [3.87, 0.87, 8.6], [6.29, 4.34, 1.73], [1.58, 3.56, 8.68], [5.62, 7.42, 3.18], [5.46, 8.71, 7.32], [2.68, 2.91, 5.81], [8.16, 7.8, 8.58], [7.37, 6.09, 6.18], [5.71, 1.42, 2.24], [8.64, 1.56, 2.13], [1.56, 5.68, 4.67], [5.91, 7.12, 10.53], [3.21, 8.94, 9.74], [10.02, 2.61, 7.66], [5.05, 1.23, 5.47]]}}, "density": {"method": "The volume that VASP's r²SCAN+rVV10 gave after the learned potential's quench.", "known_error": "It was 4% from the measured density (root mean square) in 45 oxide glasses and dense films.", "g_per_cm3": 5.02}, "thermal_conductivity": {"method": "Calculated by the harmonic theory of Allen and Feldman, in r²SCAN+rVV10 without spin, by our plane-wave PAW DFT code. That relaxed the cell's atoms again at its volume, to 0.003 eV/Å, and found its force constants by perturbation theory, at 500 eV and Γ. They were interpolated to 4×4×4 wavevectors, with the long-ranged forces of the Born charges. A mode's diffusivity sums its couplings to the others by the heat flux, and we gave that sum's delta function a Gaussian's standard deviation of 1.2 meV, which is four spacings of the lower half of the modes. The modes have Bose–Einstein statistics, and the structure is frozen at every temperature. Anharmonicity, the long free paths of sound waves, any electrons' heat and a film's interfaces are left out.", "known_error": "It usually reads low, and it failed its check on films. For about 55 bulk oxide glasses at room temperature, it gave a median 0.8 of the measured value, and 0.65 to 1.1 for eight in ten. About a quarter of those were measured as diffusivities, which we multiplied by our own heat capacities. For 19 oxide and nitride films the median was 0.8 too, but that range was 0.5 to 1.6, and it predicted the changes between one laboratory's films no better than assuming none. In–Zn and In–Ga–Zn oxides read 0.45 to 0.75, and no oxide of Hf or Zr could be checked. Other temperatures are nearly unchecked, and the cold values can be much lower still, as Si₃N₄'s was at 100 K.", "at_300_k_w_per_m_k": 0.85, "along_x_y_and_z_at_300_k_w_per_m_k": [0.876, 0.886, 0.788], "by_temperature_w_per_m_k": {"100 K": 0.392, "150 K": 0.566, "200 K": 0.694, "250 K": 0.785, "300 K": 0.85, "400 K": 0.932, "500 K": 0.978, "600 K": 1.01}}, "dielectric_response": {"method": "Perturbation theory in r²SCAN+rVV10 by our DFT code, on a shifted 2×2×2 mesh, with the ions' part from the harmonic modes at Γ. One soft mode can dominate that part in a cell.", "known_error": "These weren't themselves checked against measurements. In 356 oxide cells both constants were a median 2% above those of a method in VASP, whose static constant erred by about 25% against measured oxides. That one was 1.6 to 1.8 times too high for five of nine films with much La or Zr, and only 0.4 to 0.6 of the four highest measured constants, those of Nb₂O₅, SrTa₂O₆, LaLuO₃ and a bismuth borate.", "electronic_dielectric_constant": 5.19, "static_dielectric_constant": 28.6, "mean_born_charges_e": {"Nb": 6.54, "O": -2.63, "Pb": 3.35, "Ti": 5.06}}, "run_times": ["r²SCAN+rVV10 relaxation, perturbation theory with a field and Allen–Feldman sums in our DFT code (96 atoms): 492 s on 16 vCPUs (AMD EPYC)."]}